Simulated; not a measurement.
{"material": "amorphous Si₇₁K₂₉ oxide", "family": "silicate glasses and oxynitrides", "design": {"base": "Si", "second": "K", "second_percent": 29, "third": null, "third_percent": 0, "fourth": null, "fourth_percent": 0, "nitrogen": 0}, "nominal_atomic_percent": {"K": 11.31, "O": 61.01, "Si": 27.68}, "method": "One cell of this glass, which learned potentials quenched from the melt and DFT then relaxed. One cell's values scatter about the glass's. Springs kept the hot anions from pairing. So fast a quench leaves more disorder than a real glass has, and the composition may really crystallise or unmix. VASP then calculated the cells in r²SCAN+rVV10 at one k-point, without spin. A cell counts as relaxed if no force is over 0.15 eV/Å. A learned potential proposes how the ions follow a strain or a field, and directions in which it slides are pinned. That can leave one cell's modulus a fifth too high. The moduli are Voigt's averages, an upper bound. Neighbours are counted within 1.32 times the cation's usual distance to its three nearest anions, and their means are over the cations. The mean bond length averages each kind of bond's median. The formation energy is from the elements' crystals and molecules, whose runs had their own cutoff and k-meshes, with no correction. The electrons' responses are plain r²SCAN's. The spectrum is of independent electrons on a finer mesh, with the empty bands raised by HSE06's shift. Tauc's line is fitted where α is 30,000 to 200,000 per cm, and no gap is given where it ends well below the cells' lowest transitions. The index is at 633 nm, from ε∞ in a finite field, with that spectrum's dispersion.", "check_against_measurements": {"summary": "Against measurements on dense films and bulk glasses of oxides and oxynitrides, this method's mean error, and its root-mean-square error in a change, were: density 1% low and 5% (45 cases); Young's modulus 18% low and 21% (29 cases); index 1% high and 3% (34 cases); dielectric constant κ 3% low and 37% (76 cases); Tauc gap 13% low and 23% (31 cases, and 1 with no value). Over amorphous materials of all sorts, they were 1% high and 2% for 50 bond lengths, and 1% high and 13% for 53 coordination numbers. No formation energy or thermal conductivity was compared.", "properties": {"density": {"bar": "met", "least_change_taken_as_resolved": "12%"}, "Young's modulus": {"bar": "missed, with an error in a change of 21% (23% among films), against a bar of 11% and 64% for predicting no change", "least_change_taken_as_resolved": "26%"}, "refractive index": {"bar": "missed, with an error in a change of 4.1% among films, against a bar of 3.5% and 19% for predicting no change", "least_change_taken_as_resolved": "7%"}, "dielectric constant κ": {"bar": "missed, with an error in a change of 37% (45% among films), against a bar of 15% and 90% for predicting no change", "least_change_taken_as_resolved": "57%"}, "Tauc gap": {"bar": "missed, with an error in a change of 23%, against a bar of 9% and 39% for predicting no change", "least_change_taken_as_resolved": "26%"}, "mean bond length": {"bar": "missed, with an error in a change of 2.7% among films, against a bar of 2% and 22% for predicting no change", "least_change_taken_as_resolved": "4%"}, "mean coordination number": {"bar": "missed, with an error in a change of 13% (15% among films), against a bar of 10% and 69% for predicting no change", "least_change_taken_as_resolved": "17%"}}}, "doubts": [], "atoms_in_the_cell": {"K": 10, "O": 59, "Si": 27}, "density_g_per_cm3": 2.1, "youngs_modulus_gpa": 39.148, "mean_coordination": 4.243, "mean_bond_length_angstrom": 1.979, "formation_energy_ev_per_atom": -2.842, "static_dielectric_constant": 5.255, "refractive_index": 1.439, "tauc_gap_ev": 6.242, "bulk_modulus_gpa": 25.021, "shear_modulus_gpa": 15.795, "electronic_dielectric_constant": 2.046, "hse06_gap_between_levels_at_gamma_ev": 5.23, "failures": [], "structure_from_the_learned_potential": {"cubic_cell_side_angstrom": 11.822, "positions_angstrom": {"K": [[4.695, 9.071, 7.163], [11.201, 1.577, 7.591], [8.344, 7.307, 2.686], [6.855, 3.463, 2.667], [0.966, 5.135, 6.946], [6.944, 1.025, 5.88], [8.345, 0.468, 1.368], [9.213, 4.389, 5.949], [5.253, 8.217, 0.086], [8.323, 10.772, 9.418]], "O": [[6.804, 4.702, 0.183], [5.264, 2.76, 11.199], [3.891, 8.794, 4.444], [7.13, 6.596, 10.41], [2.434, 9.832, 2.499], [6.032, 3.846, 8.995], [11.272, 1.863, 0.552], [11.629, 9.381, 10.24], [4.531, 5.236, 10.55], [4.713, 2.389, 6.869], [9.844, 8.608, 7.426], [9.806, 10.885, 11.57], [7.616, 2.042, 10.208], [3.083, 3.901, 5.514], [1.958, 5.147, 0.647], [10.223, 2.248, 9.967], [11.685, 0.552, 5.203], [1.842, 10.842, 9.311], [4.403, 0.792, 1.554], [10.535, 6.024, 7.41], [4.16, 11.377, 3.848], [4.314, 2.238, 3.765], [0.388, 3.769, 10.805], [9.12, 2.9, 1.776], [0.702, 8.855, 7.783], [8.028, 6.886, 7.957], [5.492, 6.509, 8.446], [8.719, 2.612, 7.851], [2.922, 1.249, 8.5], [1.92, 10.535, 4.971], [1.794, 1.922, 4.329], [0.073, 10.83, 3.124], [5.834, 8.388, 2.582], [11.261, 9.808, 5.491], [6.471, 0.847, 3.283], [7.414, 5.386, 4.279], [11.413, 4.307, 1.458], [6.083, 7.534, 5.259], [9.883, 7.262, 9.739], [5.533, 4.798, 6.014], [11.685, 6.253, 11.423], [2.544, 4.081, 3.008], [4.793, 6.203, 3.813], [4.723, 11.573, 6.978], [3.112, 0.528, 11.078], [8.673, 4.39, 10.007], [0.439, 10.016, 0.72], [1.785, 0.318, 1.529], [0.774, 1.283, 10.067], [6.522, 8.855, 9.191], [11.602, 3.178, 5.625], [2.633, 2.631, 0.78], [5.467, 1.191, 9.04], [4.442, 4.474, 1.236], [9.106, 6.059, 0.163], [11.307, 2.209, 3.127], [11.201, 10.802, 8.037], [3.765, 4.632, 7.957], [10.265, 8.341, 0.346]], "Si": [[11.146, 9.446, 7.047], [0.522, 9.999, 8.974], [9.649, 7.09, 8.108], [6.054, 5.886, 4.88], [4.303, 3.917, 6.57], [2.946, 3.008, 4.153], [5.133, 7.849, 3.878], [7.963, 5.375, 11.06], [4.915, 0.806, 3.129], [1.174, 10.706, 1.936], [3.011, 1.058, 0.791], [5.256, 4.309, 11.691], [10.678, 2.845, 1.77], [4.961, 5.09, 8.975], [2.187, 0.55, 9.758], [10.904, 9.786, 11.667], [0.419, 4.868, 0.191], [0.356, 10.917, 4.71], [6.841, 7.34, 8.966], [4.402, 1.035, 7.782], [2.871, 4.088, 1.444], [3.142, 10.143, 3.946], [10.265, 6.997, 11.276], [8.818, 2.861, 9.395], [6.091, 2.419, 9.833], [0.176, 2.081, 4.579], [11.566, 2.274, 10.857]]}}, "structure_relaxed_by_dft": {"cubic_cell_side_angstrom": 11.828, "positions_angstrom": {"K": [[4.621, 9.049, 7.242], [11.285, 1.658, 7.634], [8.419, 7.31, 2.715], [6.876, 3.513, 2.681], [1.008, 5.272, 6.74], [6.959, 0.938, 5.866], [8.238, 0.56, 1.185], [9.192, 4.395, 6.031], [5.451, 8.351, 0.122], [8.43, 10.702, 9.372]], "O": [[6.796, 4.653, 0.157], [5.226, 2.733, 11.171], [3.922, 8.838, 4.49], [7.148, 6.537, 10.378], [2.439, 9.847, 2.558], [6.034, 3.811, 8.97], [11.293, 1.832, 0.604], [11.67, 9.385, 10.292], [4.531, 5.21, 10.519], [4.692, 2.364, 6.833], [9.858, 8.652, 7.461], [9.833, 10.893, 11.59], [7.581, 1.988, 10.208], [3.044, 3.872, 5.501], [1.943, 5.131, 0.601], [10.195, 2.143, 10.027], [11.703, 0.595, 5.254], [1.881, 10.837, 9.359], [4.401, 0.773, 1.542], [10.59, 6.08, 7.386], [4.172, 11.424, 3.862], [4.276, 2.265, 3.718], [0.316, 3.739, 10.823], [9.088, 2.951, 1.649], [0.722, 8.873, 7.825], [8.059, 6.872, 7.936], [5.52, 6.471, 8.406], [8.749, 2.547, 7.872], [2.888, 1.246, 8.469], [1.948, 10.586, 5.024], [1.728, 1.956, 4.202], [0.103, 10.888, 3.174], [5.93, 8.481, 2.671], [11.299, 9.858, 5.543], [6.472, 0.901, 3.268], [7.441, 5.417, 4.312], [11.442, 4.279, 1.491], [6.077, 7.541, 5.336], [9.886, 7.266, 9.739], [5.502, 4.78, 5.971], [11.665, 6.241, 11.447], [2.542, 4.153, 2.997], [4.835, 6.261, 3.799], [4.667, 11.545, 6.945], [3.153, 0.574, 11.06], [8.689, 4.323, 10.019], [0.406, 9.929, 0.815], [1.777, 0.269, 1.454], [0.775, 1.26, 10.103], [6.545, 8.823, 9.194], [11.627, 3.228, 5.628], [2.608, 2.62, 0.821], [5.429, 1.165, 9.006], [4.435, 4.463, 1.211], [9.095, 6.029, 0.154], [11.146, 2.207, 3.181], [11.236, 10.831, 8.094], [3.764, 4.612, 7.932], [10.224, 8.33, 0.335]], "Si": [[11.175, 9.477, 7.093], [0.548, 10.012, 9.025], [9.672, 7.109, 8.105], [6.065, 5.907, 4.896], [4.283, 3.893, 6.538], [2.906, 3.03, 4.108], [5.182, 7.906, 3.93], [7.967, 5.32, 11.056], [4.913, 0.839, 3.117], [1.174, 10.696, 1.966], [3.011, 1.054, 0.78], [5.242, 4.284, 11.668], [10.641, 2.842, 1.77], [4.967, 5.063, 8.947], [2.198, 0.561, 9.763], [10.908, 9.769, 11.709], [0.393, 4.846, 0.192], [0.386, 10.972, 4.759], [6.859, 7.304, 8.947], [4.369, 1.014, 7.743], [2.86, 4.1, 1.429], [3.167, 10.184, 3.991], [10.244, 6.98, 11.279], [8.817, 2.786, 9.424], [6.062, 2.384, 9.809], [0.13, 2.114, 4.573], [11.547, 2.222, 10.901]]}}, "run_times": ["melt and quench on the learned potential PET-MAD-S 1.6 (with VASP's single points, to correct its pressure), 6 runs (96 to 102 atoms): 4,442 to 5,546 s each on 4 vCPUs (AMD EPYC).", "r²SCAN+rVV10 relaxation in VASP, 6 runs (96 to 102 atoms): 857 to 1,317 s each on 16 vCPUs (AMD EPYC, Intel Xeon).", "r²SCAN response to a field in VASP, 4 runs (96 to 102 atoms): 1,361 to 2,295 s each on 16 vCPUs (AMD EPYC).", "r²SCAN+rVV10 force constants in VASP, 4 runs (96 to 102 atoms): 582 to 847 s each on 16 vCPUs (AMD EPYC, Intel Xeon).", "r²SCAN+rVV10 elastic constants in VASP, 6 runs (96 to 102 atoms): 963 to 1,535 s each on 16 vCPUs (AMD EPYC, Intel Xeon).", "HSE06 levels in VASP, 4 runs (96 to 102 atoms): 131 to 161 s each on 16 vCPUs (AMD EPYC, Intel Xeon).", "r²SCAN optical spectrum in VASP, 4 runs (96 to 102 atoms): 603 to 1,096 s each on 16 vCPUs (AMD EPYC).", "a step, with no result: 4,397 s on 16 vCPUs (AMD EPYC)."]}